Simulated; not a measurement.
{"material": "A free film of polar orthorhombic (Pca2₁) Hf0.5Zr0.5O2 with (110) faces, 8 layers of cations thick, at its crystal's own lattice, with 3 × (O replaced by NH) on each face of the cell", "series": ["A free film of polar orthorhombic (Pca2₁) Hf0.5Zr0.5O2 with (110) faces, 8 layers of cations thick, at its crystal's own lattice, with both faces ended alike. What changes is the ending.", "A free film of a compound in the phase polar orthorhombic (Pca2₁) with (110) faces, 8 layers of cations thick, at its crystal's own lattice, with 3 × (O replaced by NH) on each face of the cell. What changes is the compound.", "A free film of Hf0.5Zr0.5O2 with faces that come from the fluorite cube's {110}, 8 layers of cations thick, at its crystal's own lattice, with 3 × (O replaced by NH) on each face of the cell. What changes is the phase and its face.", "A free film of polar orthorhombic (Pca2₁) Hf0.5Zr0.5O2 with (110) faces, 8 layers of cations thick, at its crystal's own lattice, with n × (O replaced by NH) on each face of the cell. What changes is the number n."], "method": "Plane-wave PAW DFT in VASP 6.6.1, with static nuclei and a 600 eV cutoff, on a neutral periodic film of Zr8Hf8O26N6H6 with 14 Å of vacuum and a dipole correction. It was cut from the crystal's r²SCAN+rVV10 structure (indexed on a cell of 5.249, 5.038 and 5.061 Å at 90.0°, 90.0° and 90.0°), with a face of 5.061 × 7.274 Å at 90.0°. Hf and Zr fill alternate planes, which cross the film. Energies are on a 2×1 k-mesh that is shifted off Γ. Levels are on a 2×2 one with Γ, which can miss a band's edge, and so are HSE06's energies, as differences from r²SCAN+rVV10's. One-shot HSE06 is HSE06's energy and levels on r²SCAN+rVV10's orbitals, without self-consistency. There is no vibrational energy, substrate or electrode. The learned potential PET-MAD, with an electrostatic term of ours, relaxed 821 arrangements of a face on 1 cut of the crystal, with the inside held, and then 48 whole films. It also relaxed 8 starts made from the forms that like films take at another thickness or strain, in a smaller cell or in a like compound, or from its own with Hf and Zr exchanged. With steps from PET-MAD, r²SCAN+rVV10 relaxed 8 structures, and this is the lowest that keeps the phase. The others ended +0.10, +0.45, +0.60, +0.61, +0.63, +0.72 and +0.76 eV from it. No larger cell was searched, and no other phase unless this film or a like one fell into it. Every atom was free, with no symmetry. The other functionals' values are single points on that structure and on its crystal's. By our own marks, a film keeps its phase if at most a twentieth of its middle layers' bonds break, as few are new, and as vectors they lie within 0.35 Å of the crystal's on average. A bond that moves by over 1.2 Å counts as broken.", "known_errors": ["We have no measured energy for this sort of ending.", "The crystals' ionisation energies in HSE06, one-shot or self-consistent, against 9 from photoemission on oxides and GaN: 7% off on average (our mark is 10%), and 3 are too large in size; the changes between them are 71% off (mark 50%), and 24 of 27 go the right way. This missed our marks.", "A search with twice the effort, from another seed, found a lower form, by over 0.02 J/m², in 3 of 34 films with an ending or moved ions that keep their phase. The largest gain was 0.09 J/m², or 8% of their mean surface energy.", "The records give the forms so found, but a film with no such start may have missed as much.", "With hydrogen on the faces, the levels depend on which of several nearly tied arrangements is lowest. In 33 of our first 94 watered films with several forms, those within 0.1 eV of each other differed by over 0.5 eV in the vacuum's step, and by up to 1.9 eV, or 30% of an ionisation energy.", "In PBEsol, Quantum ESPRESSO's energies for each area differ from VASP's by 1.1% on average, in 82 of our bare films.", "On average over the 306 of our bare Hf0.5Zr0.5O2 films that had both, one-shot HSE06 differs from self-consistent HSE06 by 0.2% in the energy for each area, +0.05 eV (+0.6%) in the ionisation energy and +0.13 eV (+2.4%) in the gap."], "thickness_at_the_crystal's_density_nm": 1.45, "r²SCAN+rVV10_phase": "Of the 78 bonds that its middle has as cut, it has broken 0, and it has made 0 new. As vectors they lie 0.15 Å from the crystal's. The coordination there is 6.7. So it keeps its phase.", "energies": {"about": "The film's energy over that of its crystal and the gases, for the area of its two faces, so it's their mean. The cell takes up 6 NH3 and gives off 6 H2O, as free molecules at 0 K.", "surface_energy_J_per_m2": {"r²SCAN+rVV10": 3.265, "r²SCAN": 3.052, "PBEsol": 2.786, "LDA": 3.03, "one-shot HSE06": 2.804, "HSE06": 2.8, "spread_as_percent_of_the_main_value": 15}, "the_compound's_usual_phase": "monoclinic (P2₁/c)", "the_film's_energy_over_that_phase's_crystal_and_the_gases_meV_per_cation": {"r²SCAN+rVV10": 977.1, "r²SCAN": 932.0, "PBEsol": 856.1, "LDA": 914.2, "one-shot HSE06": 872.1, "HSE06": 871.3}, "its_own_crystal's_part_of_that_meV_per_cation": {"r²SCAN+rVV10": 39.3, "r²SCAN": 55.3, "PBEsol": 55.8, "LDA": 43.9, "one-shot HSE06": 66.7, "HSE06": 67.1}, "coverage": "8.15 × (O replaced by NH) per nm²", "energy_of_the_change_from_the_bare_film_eV": {"for": "each (O replaced by NH)", "r²SCAN+rVV10": 0.997, "r²SCAN": 1.019, "PBEsol": 0.916, "LDA": 0.954, "one-shot HSE06": 0.928, "HSE06": 0.927, "methods_agree_on_the_sign": "yes"}}, "r²SCAN+rVV10_stress": {"about": "The film's stress beyond its crystal's, as the mean of its two faces. It's positive where a face would shrink, and x is along the cell's first axis.", "surface_stress_N_per_m": {"xx": -3.78, "yy": 6.53, "xy": -0.02}}, "r²SCAN+rVV10_polarisation": {"cations'_mean_shift_against_the_anions_along_x_y_and_the_normal_A": {"in_the_crystal": [-0.289, 0.0, 0.0], "in_the_film's_middle": [-0.227, 0.0, 0.0]}, "about_that_shift": "The film's is the crystal's, plus the mean change in each middle cation's offset from the centre of the 8 anions that are its nearest in the unstrained crystal.", "that_shift_in_the_middle_along_the_crystal's_as_percent_of_it": 78}, "levels_eV": {"the_top's_vacuum_over_the_bottom's": {"r²SCAN+rVV10": 0.0, "r²SCAN": 0.0, "PBEsol": 0.0, "LDA": 0.0, "HSE06": 0.0}, "about_the_edges": "Against the vacuum beside each face. The film's own edges are its last filled and first empty levels, wherever in the film they lie. The crystal's edges are those of the bulk, placed by the mean potential at the middle layers' cations, so they leave out surface states and confinement.", "the_film's_own_edges": {"r²SCAN+rVV10": {"top": {"ionisation_energy": 4.61, "electron_affinity": 1.08}, "bottom": {"ionisation_energy": 4.61, "electron_affinity": 1.09}, "gap": 3.53}, "one-shot HSE06": {"top": {"ionisation_energy": 5.21, "electron_affinity": 0.9}, "bottom": {"ionisation_energy": 5.21, "electron_affinity": 0.9}, "gap": 4.31}, "HSE06": {"top": {"ionisation_energy": 5.13, "electron_affinity": 0.95}, "bottom": {"ionisation_energy": 5.13, "electron_affinity": 0.95}, "gap": 4.17}}, "the_crystal's_edges": {"r²SCAN+rVV10": {"top": {"ionisation_energy": 5.42, "electron_affinity": 0.84}, "bottom": {"ionisation_energy": 5.43, "electron_affinity": 0.84}, "gap": 4.58}, "one-shot HSE06": {"top": {"ionisation_energy": 6.17, "electron_affinity": 0.35}, "bottom": {"ionisation_energy": 6.18, "electron_affinity": 0.35}, "gap": 5.83}, "HSE06": {"top": {"ionisation_energy": 6.06, "electron_affinity": 0.33}, "bottom": {"ionisation_energy": 6.06, "electron_affinity": 0.33}, "gap": 5.73}}, "change_in_the_crystal's_ionisation_energy_from_the_bare_film_as_the_faces'_mean": {"r²SCAN+rVV10": -0.74, "one-shot HSE06": -0.73, "HSE06": -0.77, "methods_agree_on_the_sign": "yes"}}, "r²SCAN+rVV10_structure": {"about": "Coordinations are Hoppe's effective ones, with their weighted bond lengths. An anion's charge is Bader's, with its hydrogens'. A face's anions are those down to 1.2 Å under its outer layer of cations.", "space_group_within_0.05_A": "P2_1", "its_cut_leaves_two_like_faces": true, "the_crystal": {"coordination": 6.8, "bond_A": 2.139, "bader_charge_e": 2.67, "anions": ["4 O on 3 cations at 2.11 Å, -1.33 e", "4 O on 4 cations at 2.18 Å, -1.34 e"]}, "layers_of_cations_from_the_top": {"coordination": [5.4, 6.1, 6.8, 6.5, 6.6, 6.8, 6.1, 5.4], "bond_A": [2.137, 2.131, 2.15, 2.129, 2.129, 2.15, 2.131, 2.137], "bader_charge_e": [2.54, 2.59, 2.66, 2.67, 2.67, 2.66, 2.59, 2.54]}, "spacings_between_them_A": [1.513, 2.02, 1.638, 2.025, 1.637, 2.021, 1.511], "their_changes_from_the_crystal's_percent": [-4.0, -1.9, 3.9, -1.7, 3.9, -1.9, -4.1], "each_face's_anions_and_any_foreign_ones_inside": {"top": ["1 NH on 3 cations at 2.25 Å, -1.22 e", "1 NH2 on 2 cations at 2.43 Å, -0.68 e", "3 O on 3 cations at 2.12 Å, -1.33 e"], "bottom": ["1 NH on 3 cations at 2.25 Å, -1.21 e", "1 NH2 on 2 cations at 2.43 Å, -0.68 e", "3 O on 3 cations at 2.12 Å, -1.33 e"], "inside": ["2 N on 4 cations at 2.15 Å, -1.69 e"]}, "cell_A": [[5.061, 0.0, 0.0], [0.0, 7.274, 0.0], [0.0, 0.0, 30.7]], "fractional_positions": {"H": "0.8250 0.0488 0.7716; 0.1097 0.0434 0.7473; 0.3299 0.5233 0.7417; 0.8301 0.7224 0.2583; 0.6104 0.2027 0.2528; 0.3261 0.1970 0.2284", "N": "0.9112 0.0428 0.7415; 0.4767 0.5240 0.7191; 0.9945 0.2505 0.6504; 0.4949 0.9952 0.3495; 0.9769 0.7218 0.2809; 0.4117 0.2031 0.2585", "O": "0.9565 0.5133 0.7080; 0.4929 0.0189 0.6995; 0.0583 0.8047 0.6684; 0.4949 0.3065 0.6444; 0.5602 0.7089 0.6433; 0.0855 0.5911 0.5968; 0.5168 0.0100 0.5950; 0.0097 0.9788 0.5876; 0.6063 0.4898 0.5682; 0.1145 0.2787 0.5515; 0.5057 0.7838 0.5283; 0.6093 0.1660 0.5241; 0.0042 0.7551 0.5232; 0.5043 0.4905 0.4768; 0.1094 0.0795 0.4758; 0.0057 0.4618 0.4716; 0.6147 0.9670 0.4483; 0.1061 0.7557 0.4316; 0.5098 0.2668 0.4123; 0.0168 0.2353 0.4049; 0.5853 0.6547 0.4031; 0.0600 0.5364 0.3566; 0.9952 0.9390 0.3554; 0.5583 0.4410 0.3316; 0.9926 0.2266 0.3003; 0.4565 0.7322 0.2919", "Zr": "0.7236 0.7662 0.7026; 0.2546 0.0338 0.6457; 0.7656 0.2452 0.5893; 0.2546 0.5262 0.5320; 0.7546 0.7193 0.4679; 0.2659 0.0002 0.4106; 0.7550 0.2117 0.3542; 0.2235 0.4793 0.2973", "Hf": "0.7263 0.2785 0.7000; 0.2236 0.5207 0.6584; 0.7534 0.7535 0.5832; 0.2591 0.0127 0.5339; 0.7591 0.2329 0.4660; 0.2535 0.4921 0.4167; 0.7235 0.7248 0.3415; 0.2266 0.9673 0.2999"}}, "run_times": ["a crystal's r²SCAN+rVV10 relaxation in VASP, with steps from PET-MAD, 6 runs (12 to 24 atoms): 219 to 776 s each on 16 vCPUs (AMD EPYC, Intel Xeon).", "a search of the faces with the learned potential PET-MAD, 5 runs (48 to 54 atoms): 135 to 466 s each on 16 vCPUs (AMD EPYC, Intel Xeon).", "a film's r²SCAN+rVV10 relaxation in VASP, with steps from PET-MAD, 9 runs (48 to 54 atoms): 398 to 1,360 s each on 16 vCPUs (AMD EPYC, Intel Xeon).", "relaxations with the learned potential PET-MAD, 5 runs (48 to 54 atoms): 34 to 72 s each on 8 vCPUs (Intel Xeon).", "a film's single points in VASP, in r²SCAN+rVV10, r²SCAN, PBEsol and the LDA, with Bader's charges by critic2, 2 runs (48 to 54 atoms): 600 to 606 s each on 16 vCPUs (AMD EPYC, Intel Xeon).", "a film's one-shot HSE06 single point in VASP, after one in r²SCAN+rVV10, 2 runs (48 to 54 atoms): 728 to 1,184 s each on 16 vCPUs (AMD EPYC).", "a film's HSE06 single point in VASP, after one in r²SCAN+rVV10, 2 runs (48 to 54 atoms): 4,729 to 8,693 s each on 32 vCPUs (AMD EPYC, Intel Xeon).", "a crystal's single points in VASP, in r²SCAN+rVV10, r²SCAN, PBEsol and the LDA, with Bader's charges by critic2 (12 atoms): 133 s on 8 vCPUs (AMD EPYC).", "a crystal's one-shot HSE06 single point in VASP, after one in r²SCAN+rVV10, 3 runs (12 atoms): 177 to 210 s each on 8 vCPUs (AMD EPYC).", "a crystal's HSE06 single point in VASP, after one in r²SCAN+rVV10, 3 runs (12 atoms): 884 to 1,308 s each on 32 vCPUs (AMD EPYC).", "a crystal's single points in VASP, in r²SCAN+rVV10, r²SCAN, PBEsol and the LDA, with Bader's charges by critic2, 2 runs (12 atoms): 215 to 322 s each on 16 vCPUs (AMD EPYC).", "a molecule's r²SCAN+rVV10 relaxation in VASP, and its single points in the other functionals, 2 runs (3 to 4 atoms): 344 to 457 s each on 16 vCPUs (AMD EPYC, Intel Xeon)."]}